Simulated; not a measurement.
{"formula": "EuMnO3", "space_group": "Pnma", "property": "the thermal expansion, the Grüneisen parameter, and the volume and bulk modulus when warm", "method": {"name": "quasi-harmonic phonons, starting from the crystal as relaxed in r²SCAN+U (U = 1.7 eV on Mn)", "program": "The DFT code; the learned potential PET-OMat", "settings": {"functional": "r2SCAN+U", "axes": false}, "run_in": "r²SCAN+U", "by_quantity": ["bulk modulus: r²SCAN+U, Reuss's bound at 300 K", "Grüneisen parameter: r²SCAN+U, quasi-harmonic to first order, at 300 K", "heat capacity: r²SCAN+U, quasi-harmonic to first order, at constant pressure, with the electrons' part, if any, at 300 K", "linear thermal expansion: r²SCAN+U, quasi-harmonic to first order, at 300 K; a mean over directions", "mean linear thermal expansion: r²SCAN+U, quasi-harmonic to first order; a mean over directions"], "in_general": "Phonons at a few wavevectors are calculated with the crystal pulled and pushed, after relaxing it in the chosen functional. Grüneisen's relation gives the expansion, at the volume of 0 K. Further anharmonicity and magnetic disorder are left out. For 50 simple crystals at 300 K, PBEsol and r²SCAN were typically 5–10% off measurement, and one time in ten a quarter off (Adachi, 2009; Corruccini and Gniewek, 1961; others). The DFT code gives the forces and stresses. Our own scripts take the compliance and the phonons by finite differences, and sum over the modes. Learned potentials, on structures that they relaxed, usually guide the choice of wavevectors and swelling.", "caveats": ["Learned potentials only chose its wavevectors and screened its stability.", "This first-order formula was chosen here over the full quasi-harmonic one because it matched measured expansions better, and this crystal may have been among those compared."]}, "values": {"mean_linear_thermal_expansion_at_300_K_by_r²SCAN+U_in_10⁻⁶/K": 9.1, "mean_linear_thermal_expansion_from_300_to_1000_K_by_r²SCAN+U_in_10⁻⁶/K": 10.5, "mean_Grüneisen_parameter_at_300_K_by_r²SCAN+U": 1.52, "thermal_pressure_coefficient_at_300_K_by_r²SCAN+U_in_MPa/K": 4.67, "Reuss_bulk_modulus_at_300_K_by_r²SCAN+U_in_GPa": "167.2 (and 175.7 at 0 K without vibrations)", "heat_capacity_at_constant_pressure_at_300_K_by_r²SCAN+U_in_J/(K·mol_of_atoms)": 21.5, "volume_at_300_K_with_vibrations_by_r²SCAN+U_in_Å³_per_atom": "11.52 (and 11.38 without them)", "mean_linear_thermal_expansion_at_300_K_in_the_full_quasi-harmonic_approximation_by_r²SCAN+U_in_10⁻⁶/K": 9.5, "share_of_the_positive_part_of_the_expansion_at_300_K_that_modes_with_a_negative_Grüneisen_parameter_cancel_by_r²SCAN+U_in_%": 0}, "structure": {"cell": {"a": 5.463, "b": 7.689, "c": 5.417}, "sites": [["Eu", "4c", 0.037, 0.25, 0.4944], ["Mn", "4a", 0, 0, 0], ["O", "4c", 0.4858, 0.25, 0.5696], ["O", "8d", 0.2091, 0.5359, 0.71]], "relaxed_in": "r²SCAN+U (U = 1.7 eV on Mn)", "starting_structure": "a measured one from the Crystallography Open Database"}, "notes_on_the_results": {"notes": ["Thermal expansion, quasi-harmonic to first order, in the DFT code with r²SCAN+U. The phonons are frozen waves at 4 special wavevectors, in supercells of up to 40 atoms, with the crystal pulled and pushed by up to 0.8%. As a check, a set that samples the zone more coarsely (one special wavevector, in a supercell of 40 atoms) gives a mean coefficient of 8.8 × 10⁻⁶/K and a mean Grüneisen parameter of 1.46. Both sets were chosen by the learned potential PET-OMat, which gives 13.1 × 10⁻⁶/K for the mean coefficient, on a structure that the potential relaxed and DFT didn't.", "At 300 K the mean linear coefficient is 9.1 × 10⁻⁶/K. The mean coefficient is 3.5 at 100 K, 7.4 at 200 K, 9.9 at 400 K, 10.3 at 500 K, 10.7 at 700 K, 10.9 at 1000 K and 10.9 at 1300 K, and averages 10.5 from 300 to 1000 K. The modes and the stiffness are kept as at 0 K, so a real crystal's coefficient usually rises further when hot.", "At 300 K the coefficient is the mean Grüneisen parameter, 1.52, times the heat capacity, 3.07 J/(K cm³), over three times the bulk modulus, 170.5 GPa by Reuss's bound, all at the volume that zero-point motion gives at 0 K. The first two multiply to the thermal pressure coefficient, by which the pressure rises at fixed volume: 4.67 MPa/K. The full quasi-harmonic approximation, which lets the crystal soften as it swells and here, as a simplification, takes each frequency as a straight line in the strain, gives 9.5 × 10⁻⁶/K, which is no surer.", "The lowest third of the modes, at 135 cm⁻¹ on average and with 57% of their kinetic energy on Eu, have a Grüneisen parameter of 1.35, and add 3.1 × 10⁻⁶/K to the mean coefficient. For the middle third (308 cm⁻¹, 65% on O) those are 1.47 and 2.9, and for the highest (432 cm⁻¹, 87% on O) 1.94 and 3.2. In the coarser set of wavevectors the parameters differ from these by up to 0.23, and the frequencies by up to 1%. Modes with a negative Grüneisen parameter cancel under 1% of what the rest adds. In the coarser set that share is 0%.", "Zero-point motion changes the static crystal's volume by +0.75%, and warming to 300 K by a further +0.46%, which makes 11.52 Å³ per atom. That takes the bulk modulus from the static crystal's 175.7 GPa to 167.2. The heat capacity at 300 K is 21.2 J/(K·mol of atoms) at constant volume, and 21.5 at constant pressure. Of each, 0.4 is the electrons'.", "The calculated modes' frequencies follow, in cm⁻¹ at the volume of 0 K, with each one's Grüneisen parameter under an even pressure in brackets. At q = (0, 1/2, 0), which stands for 25.0% of the zone: 2 × 69 (1.05), 2 × 69 (0.47), 2 × 103 (2.11), 2 × 104 (1.65), 2 × 118 (1.32), 2 × 123 (1.29), 2 × 162 (0.91), 2 × 166 (1.76), 2 × 177 (1.03), 2 × 203 (1.42), 2 × 221 (0.21), 2 × 267 (1.11), 2 × 282 (1.59), 4 × 302 (0.88), 2 × 323 (1.73), 2 × 333 (1.46), 2 × 346 (1.89), 2 × 348 (1.71), 2 × 372 (4.10), 2 × 375 (1.69), 2 × 398 (3.37), 2 × 405 (0.94), 2 × 408 (1.86), 2 × 419 (2.49), 2 × 430 (1.08), 2 × 443 (1.05), 2 × 447 (1.29), 2 × 530 (2.44), 2 × 546 (2.32). At q = (1/2, 1/2, 0), which stands for 25.0% of the zone: 4 × 75 (1.44), 4 × 89 (1.76), 4 × 114 (1.19), 4 × 183 (1.74), 4 × 206 (1.60), 4 × 245 (1.58), 4 × 274 (1.45), 4 × 319 (1.21), 4 × 333 (1.43), 4 × 377 (1.30), 4 × 389 (2.42), 4 × 406 (2.58), 4 × 413 (1.83), 4 × 438 (1.59), 4 × 456 (1.40). At q = (0, 1/2, 1/2), which stands for 25.0% of the zone: 2 × 68 (−0.07), 2 × 84 (1.36), 2 × 86 (0.75), 2 × 100 (1.68), 2 × 108 (1.54), 2 × 115 (1.28), 2 × 167 (1.61), 2 × 191 (1.77), 2 × 207 (1.45), 2 × 213 (1.85), 2 × 229 (0.98), 2 × 247 (1.59), 2 × 257 (1.22), 2 × 261 (1.02), 2 × 321 (1.38), 2 × 330 (1.27), 2 × 338 (1.37), 2 × 338 (1.67), 2 × 363 (1.54), 2 × 368 (0.79), 2 × 388 (2.76), 2 × 389 (2.33), 2 × 395 (2.56), 2 × 399 (2.93), 2 × 400 (2.13), 2 × 436 (1.47), 2 × 438 (1.55), 2 × 440 (1.43), 2 × 468 (1.38), 2 × 471 (1.45). At q = (1/2, 1/2, 1/2), which stands for 25.0% of the zone: 4 × 77 (1.54), 4 × 93 (1.21), 4 × 117 (0.97), 4 × 204 (0.99), 4 × 217 (1.53), 4 × 233 (1.26), 4 × 286 (1.76), 4 × 304 (1.94), 4 × 336 (1.71), 4 × 373 (1.48), 4 × 388 (2.21), 4 × 412 (2.19), 4 × 434 (1.76), 4 × 462 (1.01), 4 × 526 (2.55). Here q is in the reciprocal axes of the conventional cell.", "In DFT the crystal is stable at the wavevectors that were calculated, near the volume that zero-point motion gives it, and hasn't been tested elsewhere. The electrons are smeared by 0.25 eV, which can hide an instability that comes from states near the Fermi level. The crystal is stable throughout the zone in the learned potential PET-OMat, on a structure that the potential relaxed and DFT didn't. Left out are defects, melting and other changes of phase, and any anharmonicity beyond the modes' shift with strain. The spins keep their order at 0 K, so what its loss does to the volume, which makes Invar and other magnets shrink, is left out too. Eu keeps one valence at every temperature here, though in some real metals that changes, and the volume with it."]}, "run_times": {"this_calculation": ["The learned potential PET-OMat, relaxation, and quasi-harmonic phonons in supercells (20-atom unit cell): 82 s on 4 vCPUs (AMD EPYC).", "r²SCAN+U single point, 106 runs (spin-polarised): from 19 s (20 atoms, 200 k-points) to 9.4 min (40 atoms, 72 k-points, 530 eV cutoff) on 16 vCPUs, summing to 4.6 h.", "Together these used 73 vCPU-hours."]}}